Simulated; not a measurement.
{"formula": "CuZnP2O7", "space_group": "C2", "property": "infrared spectrum", "method": {"name": "r²SCAN, from the harmonic vibrations at Γ and the Born charges, with those charges from Berry phases, and with the electronic permittivity in HSE06", "program": "dft", "known_error": "In our tests of r²SCAN on 200 measured infrared and Raman lines of 41 crystals, half of the frequencies were within 1.6% and nine in ten within 7%, soft ones worst, but no intensity was compared with a measurement; none of those tests was on a magnet."}, "notes": ["In our tests HSE06's electronic permittivity was 5% below the measured one in MnO, and 7 to 25% below PBEsol+U's in four oxides.", "By symmetry, the optical modes are 14A + 16B, seen in both Raman and infrared spectra.", "Only a few kinds of bond are examined in naming a mode's motion, so it may also stretch others.", "The lines are at their harmonic, transverse frequencies. Stability away from Γ wasn't calculated. Intensities are areas, averaged over directions and for a mole of the formula as it's written. A relative one has the largest as 100. Brackets give the direction of the field that is absorbed. Only the main shares of the kinetic energy are given.", "The remaining notes are on the crystal's structure and ground state.", "r²SCAN can choose the wrong magnetic order, or give one to a crystal that really has none."], "caution": "Some of these results are doubtful; see the notes after them.", "structure": {"cell": {"a": 6.716, "b": 8.197, "c": 4.542, "beta": 107.5}, "sites": [["Cu", "2a", 0, 0, 0], ["Zn", "2a", 0, 0.6211, 0], ["P", "4c", 0.2077, 0.3075, 0.4075], ["O", "2b", 0, 0.2934, 0.5], ["O", "4c", 0.1181, 0.8123, 0.2824], ["O", "4c", 0.2175, 0.1541, 0.2217], ["O", "4c", 0.207, 0.4616, 0.227]], "relaxed_in": "r²SCAN", "starting_structure": "a calculated one from the Materials Project"}, "values": {"infrared_active_lines": 30, "strongest_line_cm-1": 1032, "its_intensity_km_per_mol": 2190, "total_intensity_km_per_mol": 8857, "highest_polar_longitudinal_frequency_cm-1": 1236, "lines": [{"frequency_cm-1": 12, "symmetry": "B (⊥ b)", "relative_intensity": 8, "raman_active": true, "kinetic_energy": "Zn 68%, O 23%"}, {"frequency_cm-1": 81, "symmetry": "B (⊥ b)", "relative_intensity": 2, "raman_active": true, "kinetic_energy": "Cu 69%, O 18%"}, {"frequency_cm-1": 86, "symmetry": "A (∥ b)", "relative_intensity": 0, "raman_active": true, "kinetic_energy": "O 89%", "motion": "bends P₂O₇ groups"}, {"frequency_cm-1": 136, "symmetry": "B (⊥ b)", "relative_intensity": 2, "raman_active": true, "kinetic_energy": "O 60%, Zn 27%"}, {"frequency_cm-1": 155, "symmetry": "B (⊥ b)", "relative_intensity": 0, "raman_active": true, "kinetic_energy": "O 39%, Cu 36%, Zn 20%"}, {"frequency_cm-1": 190, "symmetry": "A (∥ b)", "relative_intensity": 3, "raman_active": true, "kinetic_energy": "O 42%, Zn 41%"}, {"frequency_cm-1": 201, "symmetry": "B (⊥ b)", "relative_intensity": 0, "raman_active": true, "kinetic_energy": "O 90%", "motion": "turns P₂O₇ groups"}, {"frequency_cm-1": 202, "symmetry": "A (∥ b)", "relative_intensity": 3, "raman_active": true, "kinetic_energy": "O 61%, Cu 33%"}, {"frequency_cm-1": 288, "symmetry": "B (⊥ b)", "relative_intensity": 17, "raman_active": true, "kinetic_energy": "O 45%, Cu 28%, Zn 17%"}, {"frequency_cm-1": 312, "symmetry": "A (∥ b)", "relative_intensity": 1, "raman_active": true, "kinetic_energy": "O 66%, Cu 19%"}, {"frequency_cm-1": 353, "symmetry": "B (⊥ b)", "relative_intensity": 0, "raman_active": true, "kinetic_energy": "O 82%, P 16%", "motion": "bends P₂O₇ groups"}, {"frequency_cm-1": 365, "symmetry": "A (∥ b)", "relative_intensity": 8, "raman_active": true, "kinetic_energy": "O 62%, Zn 15%"}, {"frequency_cm-1": 371, "symmetry": "A (∥ b)", "relative_intensity": 2, "raman_active": true, "kinetic_energy": "O 91%", "motion": "bends P₂O₇ groups"}, {"frequency_cm-1": 393, "symmetry": "B (⊥ b)", "relative_intensity": 0, "raman_active": true, "kinetic_energy": "O 72%", "motion": "turns P₂O₇ groups"}, {"frequency_cm-1": 394, "symmetry": "A (∥ b)", "relative_intensity": 0, "raman_active": true, "kinetic_energy": "O 75%, P 17%", "motion": "bends P₂O₇ groups"}, {"frequency_cm-1": 405, "symmetry": "B (⊥ b)", "relative_intensity": 3, "raman_active": true, "kinetic_energy": "O 93%", "motion": "bends P₂O₇ groups"}, {"frequency_cm-1": 462, "symmetry": "A (∥ b)", "relative_intensity": 3, "raman_active": true, "kinetic_energy": "O 96%", "motion": "bends P₂O₇ groups"}, {"frequency_cm-1": 504, "symmetry": "B (⊥ b)", "relative_intensity": 6, "raman_active": true, "kinetic_energy": "O 67%, P 30%", "motion": "bends P₂O₇ groups"}, {"frequency_cm-1": 519, "symmetry": "B (⊥ b)", "relative_intensity": 45, "raman_active": true, "kinetic_energy": "O 59%, P 39%", "motion": "bends P₂O₇ groups"}, {"frequency_cm-1": 528, "symmetry": "A (∥ b)", "relative_intensity": 0, "raman_active": true, "kinetic_energy": "O 60%, P 37%", "motion": "bends P₂O₇ groups"}, {"frequency_cm-1": 568, "symmetry": "B (⊥ b)", "relative_intensity": 2, "raman_active": true, "kinetic_energy": "O 80%, P 19%", "motion": "bends P₂O₇ groups"}, {"frequency_cm-1": 584, "symmetry": "A (∥ b)", "relative_intensity": 12, "raman_active": true, "kinetic_energy": "O 82%, P 18%", "motion": "bends P₂O₇ groups"}, {"frequency_cm-1": 717, "symmetry": "A (∥ b)", "relative_intensity": 0, "raman_active": true, "kinetic_energy": "P 63%, O 37%", "motion": "stretches P–O symmetrically"}, {"frequency_cm-1": 929, "symmetry": "B (⊥ b)", "relative_intensity": 39, "raman_active": true, "kinetic_energy": "O 86%", "motion": "stretches P–O"}, {"frequency_cm-1": 1032, "symmetry": "B (⊥ b)", "relative_intensity": 100, "raman_active": true, "kinetic_energy": "O 59%, P 41%", "motion": "stretches P–O antisymmetrically"}, {"frequency_cm-1": 1039, "symmetry": "A (∥ b)", "relative_intensity": 28, "raman_active": true, "kinetic_energy": "O 74%, P 26%", "motion": "stretches P–O"}, {"frequency_cm-1": 1049, "symmetry": "A (∥ b)", "relative_intensity": 12, "raman_active": true, "kinetic_energy": "O 65%, P 35%", "motion": "stretches P–O antisymmetrically"}, {"frequency_cm-1": 1108, "symmetry": "B (⊥ b)", "relative_intensity": 40, "raman_active": true, "kinetic_energy": "O 95%", "motion": "stretches P–O antisymmetrically"}, {"frequency_cm-1": 1132, "symmetry": "A (∥ b)", "relative_intensity": 55, "raman_active": true, "kinetic_energy": "O 64%, P 36%", "motion": "stretches P–O antisymmetrically"}, {"frequency_cm-1": 1136, "symmetry": "B (⊥ b)", "relative_intensity": 11, "raman_active": true, "kinetic_energy": "O 59%, P 41%", "motion": "stretches P–O antisymmetrically"}]}, "ground_state": {"method": "r²SCAN", "program": "dft", "energy_above_hull_meV_per_atom": 15, "magnetic_order": "antiferromagnetic"}, "notes_on_the_results": {"notes": ["The Born charges, as means over directions and each element's atoms, are 2.28 for Cu, 2.43 for Zn, 4.04 for P and −1.83 for O. A line's dipole needn't follow from the mean Born charges, since their principal values run from −4.12 to −0.99 for O.", "The polar mode at 12 cm⁻¹ is so soft that a small error in the forces would move it far.", "The lowest vibration at Γ, at 12 cm⁻¹, is too near zero to tell whether the crystal would distort.", "In this method a strain lowers the structure's energy, so it is mechanically unstable, and these values are for it undistorted.", "The remaining notes are on the crystal's structure and ground state.", "The crystal lies 15 meV per atom above another structure of this formula, one from the Materials Project in space group P-1.", "Without a U, the gap in r²SCAN of a compound with moments on an open d shell can be several times too narrow."]}, "run_times": {"this_property": ["r²SCAN finite-difference Γ-point phonons with their ground state (22 atoms, 60 k-points, spin-polarised): 4.5 min on 16 vCPUs (AMD EPYC).", "r²SCAN single point with Berry-phase polarisation, 34 runs (22 atoms, 140 k-points, spin-polarised): 17 to 54 s each on 16 vCPUs, summing to 17 min.", "HSE06 single point (22 atoms, 20 k-points, spin-polarised): 35 s on 16 vCPUs (AMD EPYC).", "HSE06 DFPT permittivity and Born charges with their ground state (22 atoms, 20 k-points, further k-points of its own for the field's response, spin-polarised): 2.7 min on 32 vCPUs (AMD EPYC).", "Together these used 7.4 vCPU-hours."]}}